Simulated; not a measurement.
{"what": "Modifying a surface, as before an etch: added HBr, on bare GaN(10-10)", "coverage": "1 HBr molecule in the cell, which is 1.0 per nm², or 1/6 for each (1×1) cell of the unreconstructed face", "series": "The coverage changes, through 1, 2, 3, 4, 6 and 9 in the cell.", "method": "Plane-wave PAW DFT in our DFT code, with a smooth cutoff centred on 570 eV, a Γ-centred 2×2 mesh, a dipole correction, and Gaussian smearing of 0.02 eV, extrapolated to zero. Slabs and gases were relaxed in r²SCAN+rVV10. RPBE, rev-vdW-DF2 and HSE06 are single points on the r²SCAN+rVV10 structures and lattice, and of those only rev-vdW-DF2 has dispersion. The cell keeps the untreated lattice, so a modified layer can be strained. Energies have no zero-point, thermal or spin–orbit terms, and none is a barrier. Each slab's energy had a search for lower electronic states, spin-polarised ones included (a lighter one in HSE06). Each gas is the lowest of a few shapes, in each functional's own lowest spin, which needn't be the measured ground state.", "starting_surface": "Ga₄₈N₄₈, over 98.6 Å². The slab was cut from the bulk crystal, with 4 bilayers and a bare, relaxed back. The lowest 2 are held.", "search": "Basin hopping with short anneals, on the learned potentials PET-MAD-XS and PET-MAD-S (1.6), which have no spin, tried 5,530 structures, with the added atoms on the surface, in its bonds and beneath it. The lowest structures on like materials and with other added elements were also tried here, first on a learned potential. The surface's own atoms could move, but none was added or lost. A structure didn't count if a molecule had come off (but for a hydride that hydrogen bonds hold), if two like added atoms had bonded, if one lay among the held atoms, or if it stood over 6 Å above the starting top. DFT calculated 6 of them and relaxed 3, with PET-MAD-S choosing the optimiser's steps. The lowest in this cell needn't be the real surface's form, nor one that it can reach.", "known_errors": "This surface's values haven't been checked against measurements. On elemental metals, r²SCAN+rVV10 overbound 14 measured adatoms by a mean 12% of their bonds (0.41 eV), and RPBE erred by 5%. Against nine measured enthalpies of reactions among main-group gases, the bare electronic energies were off by a mean 2% (0.16 eV) in r²SCAN+rVV10, 8% in RPBE, 5% in rev-vdW-DF2 and 2% in HSE06. Against four of tungsten's fluorides, which also lack spin–orbit coupling, r²SCAN+rVV10 overbound by a mean 7% (0.9 eV). Removal energies haven't been checked against measurements, and aren't etch rates. They can jump by several eV between coverages, with how well the hole heals. Of about 1,600 whose remaining atoms another calculation also reached, a fifth were over 10% lower with the rest in its lowest known form. RPBE's removal energies can be far below the others'. In one test each on Si, TiN and HfO₂, relaxing the slabs in RPBE at its own volume raised them by 1, 5 and 19% (up to 0.65 eV), which closed under a fifth of that difference. A second search, twice as hard and from another seed, ended over 0.05 eV a cell above or below the first in 3 of 78 plain overlayers, and in 33 of 76 rebuilt layers. Those 33 differed by a median 3% of the mean reaction energy (0.04 eV), and four by over 10%. On the same structures and one k-point, VASP differed from our DFT code by a mean 0.7% in both 173 reaction energies (0.01 eV) and 100 removal energies (0.03 eV).", "lowest_structure_in_r²SCAN+rVV10": "The added atoms lie on the surface, and break none of its back bonds. Still whole: 0 of the 1 HBr.", "reaction_energies_eV (negative is downhill)": [{"reaction": "HBr(g) → HBr(surface, split or whole)", "mean_from_the_starting_surface": {"r²SCAN+rVV10": -3.29, "RPBE": -2.6, "rev-vdW-DF2": -3.0, "HSE06": -3.06}, "methods_on_its_sign": "they agree"}], "the_modified_layer": {"about": "All in r²SCAN+rVV10, as means over each group. For the surface's own atoms, two numbers are the values before and after the modification. Bonds are judged by distance. A back bond joins two of the starting surface's atoms, other than H and terminal groups, and counts as broken once it's 25% longer or another atom has gone into it. ICOHP (more negative for a stronger covalent bond, and not a bond energy) and the bond order ICOBI come from our DFT code's own, still provisional projection, and compare only between bonds of the same elements. Bader's charges are left out where their basins are in doubt. Löwdin's depend on the projection, and show only trends.", "added_atoms": [{"atoms": "1 Br, bonded to 1 Ga", "height_over_those_Å": 2.27, "Bader_charge_e": -0.58, "Löwdin_charge_e": -0.23, "Br–Ga": {"length_Å": 2.314, "ICOHP_eV": -6.51, "ICOBI": 0.9}}, {"atoms": "1 H, bonded to 1 N", "height_over_those_Å": 0.98, "Bader_charge_e": 0.38, "Löwdin_charge_e": 0.32, "H–N": {"length_Å": 1.021, "ICOHP_eV": -8.62, "ICOBI": 0.86}}], "lowest_and_highest_added_atom_over_the_starting_top_Å": [0.94, 2.33], "mean_distance_to_the_nearest_like_added_atom_Å": {"Br": 10.35, "H": 10.35}, "the_surface's_atoms": [{"atoms": "1 Ga, bonded to 1 Br of the added atoms", "rise_Å": 0.31, "Bader_charge_e": [1.55, 1.63], "change_of_Löwdin_charge_e": -0.13, "back_bonds_an_atom": {"before": 3.0, "kept": 3.0}, "kept_back_bonds": {"to": "N", "length_Å": [1.867, 1.943], "ICOHP_eV": [-6.69, -5.42], "ICOBI": [0.85, 0.641]}}, {"atoms": "1 N, bonded to 1 H of the added atoms", "rise_Å": -0.04, "Bader_charge_e": [-1.59, -1.49], "change_of_Löwdin_charge_e": 0.03, "back_bonds_an_atom": {"before": 3.0, "kept": 3.0}, "kept_back_bonds": {"to": "Ga", "length_Å": [1.858, 1.941], "ICOHP_eV": [-7.05, -5.56], "ICOBI": [0.867, 0.637]}}], "broken_back_bonds_in_the_cell": 0}, "levels_eV": {"about": "The edges are the highest filled and lowest empty levels on the mesh, from the vacuum over the top face. The whole slab's are often states of its untreated back, so the upper half's take only levels with a third or more of their weight above about the starting slab's middle, and can jump by 1 eV or more as a level crosses that share. They are a thin slab's, which may be surface states, and aren't the bulk's ionisation energy or electron affinity.", "edges": {"r²SCAN+rVV10": {"before": {"whole_slab": [-5.87, -3.91], "upper_half": [-5.87, -3.91]}, "after": {"whole_slab": [-6.32, -4.3], "upper_half": [-6.32, -4.3]}}, "HSE06": {"before": {"whole_slab": [-6.27, -3.46], "upper_half": [-6.27, -3.46]}, "after": {"whole_slab": [-6.77, -3.89], "upper_half": [-6.77, -3.89]}}}, "rise_of_the_vacuum_level_over_the_held_atoms'_potential": {"r²SCAN+rVV10": 0.44, "RPBE": 0.45, "rev-vdW-DF2": 0.4, "HSE06": 0.49}}, "other_structures": {"others_that_r²SCAN+rVV10_relaxed_to_within_0.01_to_0.2_eV_a_cell": 0, "some_with_other_sites_or_bonds (which needn't be the next lowest)": [{"r²SCAN+rVV10_energy_above_this_one_eV_a_cell": 1.4, "added_atoms": "1 Br bonded to 2 Ga; 1 H bonded to 1 N. Broken bonds of the surface's own: 1."}]}, "structure": {"about": "Relaxed in r²SCAN+rVV10, in Cartesian Å, and without its 48 deepest atoms.", "cell": [[10.845, 0.0, 0.0], [-4.937, 9.095, 0.0], [0.0, 0.0, 29.0]], "added": ["Br -2.09 7.16 13.46", "H 1.57 0.44 12.07"], "others": ["Ga -2.30 7.57 11.19", "N 4.49 1.71 11.13", "N 4.82 7.78 11.13", "N 2.02 6.27 11.13", "N 7.28 3.23 11.13", "N 1.70 0.19 11.09", "N -0.77 4.74 11.08", "Ga 5.69 6.20 10.90", "Ga 5.34 0.12 10.90", "Ga 2.88 4.69 10.88", "Ga 8.13 1.66 10.88", "Ga 0.08 3.18 10.84", "Ga 5.59 3.02 10.34", "Ga 3.12 7.57 10.34", "Ga 8.37 4.55 10.33", "Ga 0.33 6.07 10.33", "Ga 2.84 1.52 10.27", "Ga 5.88 9.06 10.27", "N 4.67 4.73 10.26", "N 7.13 0.18 10.26", "N -0.62 7.77 10.25", "N -3.38 6.27 10.25", "N 9.92 1.69 10.24", "N 1.88 3.21 10.24", "N 5.88 2.48 8.41", "N 3.42 7.03 8.41", "N 3.08 0.95 8.40", "N -4.62 8.55 8.40", "N 8.67 4.00 8.40", "N 0.62 5.52 8.40", "Ga -0.93 8.33 8.38", "Ga -3.69 6.83 8.38", "Ga 6.80 0.77 8.36", "Ga 4.35 5.33 8.36", "Ga 9.59 2.30 8.34", "Ga 1.55 3.82 8.34", "Ga 6.97 3.79 7.51", "Ga 1.72 6.83 7.51", "Ga -1.07 5.31 7.51", "Ga 4.19 2.27 7.51", "Ga 4.51 8.33 7.51", "Ga 1.39 0.76 7.49", "N 0.78 8.54 7.48", "N 6.05 5.51 7.48", "N 8.52 0.95 7.48", "N 3.26 3.99 7.48", "N 0.46 2.48 7.48", "N -2.00 7.02 7.47"]}, "run_times": ["r²SCAN+rVV10 relaxation of the starting surface in our DFT code, with other functionals' single points (96 atoms): 776 s on 16 vCPUs (AMD EPYC).", "r²SCAN+rVV10 relaxations of a gas in our DFT code, with other functionals' single points (2 atoms): 320 s on 8 vCPUs (AMD EPYC).", "relaxations with the treatment undone, on the learned potential PET-MAD-S (1.6): 32 s on 16 vCPUs (AMD EPYC 9755).", "HSE06 single points in our DFT code, from r²SCAN+rVV10's states, 2 runs (96 to 98 atoms): 29 to 35 s each on one H100.", "basin hopping on the learned potentials PET-MAD-XS and PET-MAD-S (1.6), 2 runs (98 atoms): 1,092 to 1,209 s each on 16 vCPUs (AMD EPYC).", "r²SCAN+rVV10 relaxations of a coverage's candidates in our DFT code, with other functionals' single points (98 atoms): 687 s on 16 vCPUs (AMD EPYC).", "relaxations with a learned potential, and not DFT, 2 runs (98 atoms): 1 s each on one shared H100.", "a look for atoms to remove, on the learned potential PET-MAD-S (1.6): 4 s on 16 vCPUs (Intel Xeon)."]}